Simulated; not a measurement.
{"formula": "Sr4N2IBr", "space_group": "R-3m", "property": "spin–orbit splittings at the band edges", "method": {"name": "r²SCAN with spin–orbit coupling", "program": "dft", "known_error": "In our tests on 11 semiconductors with no atom heavier than tellurium, r²SCAN's split-off energies were typically 5% under the measured ones (in Carrier and Wei, arXiv:cond-mat/0403409), while its gaps are usually too narrow, and its spin splittings have had only one test against measurement (Sakano et al., arXiv:1205.3005)."}, "notes": ["The bands, and so the gap, were made self-consistent with spin–orbit coupling, with no atom moved.", "The crystal has an inversion, which with time reversal keeps every level twofold, so no band's spins are split.", "Coordinates of k are in the reciprocal axes of the conventional cell.", "The remaining notes are on the crystal's structure and ground state.", "The gap in r²SCAN+rVV10 is typically 20 to 30% too narrow, by our tests."], "values": {"r²SCAN_gap_without_the_coupling_eV": 2.24, "r²SCAN_gap_with_the_coupling_eV": 2.22, "valence_top_at": "zone-boundary point k = (0, 0.5, 1)", "conduction_bottom_at": "zone-boundary point k = (0, 0.5, 1)", "valence_spin_splitting_meV": 0, "valence_spin_splitting_coefficient_α_eV_Å": 0, "conduction_spin_splitting_meV": 0, "conduction_spin_splitting_coefficient_α_eV_Å": 0}, "structure": {"cell": {"a": 3.955, "c": 44.92}, "sites": [["Sr", "6c", 0, 0, 0.1156], ["Sr", "6c", 0, 0, 0.3901], ["N", "6c", 0, 0, 0.2471], ["I", "3a", 0, 0, 0], ["Br", "3b", 0, 0, 0.5]], "relaxed_in": "r²SCAN+rVV10", "starting_structure": "a calculated one from the Materials Project"}, "ground_state": {"method": "r²SCAN+rVV10", "program": "dft", "energy_above_hull_meV_per_atom": 2, "magnetic_order": "none"}, "notes_on_the_results": {"notes": ["Without the coupling, neither edge is a threefold level that lies clear of the other bands, so no split-off energy is given."]}, "run_times": {"this_property": ["r²SCAN single point, 2 runs (8 atoms): 7 s (200 k-points) and 9 s (64 k-points) on 4 vCPUs.", "r²SCAN single point with band energies, 3 runs (8 atoms, 64 k-points): from 6 s (bands at 19 k-points) to 9 s (bands at 20 k-points) on 4 vCPUs, summing to 24 s.", "r²SCAN+SOC single point with band energies (8 atoms, 64 k-points, with a search for the band edges over many further k-points): 21 s on 16 vCPUs (Intel Xeon).", "Together these used 8.3 vCPU-minutes."]}}